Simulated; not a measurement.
{"formula": "Li2SrGeO2S2", "space_group": "C2", "property": "band gap", "method": {"name": "HSE06, without phonons or spin–orbit coupling, but for the values that name the coupling", "program": "dft", "known_error": "In our tests on crystals other than halides to which it gave 4 to 6 eV, HSE06 missed 14 measured band gaps by 0.4 eV on average, nearly always too narrow, and 28 edges of absorption by as much, either way."}, "caution": "The crystal's structure or ground state is in some doubt; see the notes after the results.", "structure": {"cell": {"a": 9.163, "b": 5.259, "c": 6.496, "beta": 116.74}, "sites": [["Li", "4c", 0.1735, 0, 0.522], ["Sr", "2a", 0, 0.2909, 0], ["Ge", "2b", 0, 0.5261, 0.5], ["O", "4c", 0.1331, 0.3375, 0.4383], ["S", "4c", 0.1161, 0.7745, 0.8095]], "relaxed_in": "r²SCAN", "starting_structure": "a calculated one from the Open Quantum Materials Database"}, "values": {"band_gap_eV": 4.73, "gap_type": "direct", "valence_top_at": "Γ", "conduction_bottom_at": "Γ", "least_direct_gap_eV": 4.73, "band_gap_with_spin_orbit_eV": 4.72}, "ground_state": {"method": "r²SCAN", "program": "dft", "energy_above_hull_meV_per_atom": 56, "band_gap_eV": 4.08, "magnetic_order": "none"}, "notes_on_the_results": {"notes": ["The gap with spin–orbit coupling is HSE06's, less the 0.01 eV that the coupling takes from the gap in r²SCAN on this structure.", "The remaining notes are on the crystal's structure and ground state.", "The crystal's relaxation moved far from the starting structure."]}, "run_times": {"this_property": ["HSE06 single point with band energies (8 atoms, 36 k-points, bands at 7 k-points): 15 s on 16 vCPUs (Intel Xeon).", "r²SCAN+SOC single point with band energies (8 atoms, 60 k-points, with a search for the band edges over many further k-points): 13 s on 16 vCPUs (Intel Xeon).", "Together these used 7.5 vCPU-minutes.", "Of these, the runs added for a study of the band edges with spin–orbit coupling (methods run: r²SCAN+SOC) used 3.5 vCPU-minutes.", "A calculation may also rest on runs that weren't added for it."]}}